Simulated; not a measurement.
{"material": "amorphous ZrO₂", "defect": "interstitial Pt", "method": "These results are calculated by density functional theory, in the hybrid HSE06 unless a key names another functional. The film is modelled by 6 periodic cells, with no surface, which were chosen from 12 for a low energy and a wide gap. First the learned potential PET-MAD-S 1.6 quenched them from the melt at about 70 K/ps, with springs to keep hot anions from pairing. r²SCAN then aged each by keeping whichever of over 100 local disturbances lowered it, and r²SCAN+rVV10 relaxed it to zero stress. Plain r²SCAN then relaxed its atoms once more. Each site is a random hollow of a cell. The film only relaxes about the defect, and isn't melted or annealed with it, so an impurity that was there during growth may be bonded otherwise. The search can move the defect by a bond or more, and to another place at each charge. Our plane-wave PAW DFT code relaxed each charge at fixed volume and spin, first in r²SCAN (500 eV) from distorted starts and from the neighbouring charges' structures, and then in HSE06 (450 eV) from the best of those, and at some sites also from the bond that two holes make in the cell with nothing added, at Γ. Spin–orbit coupling and zero-point motion are left out. Charged cells have Kumagai and Oba's correction, and vertical levels that of Gake et al., both in our own code, with the film's dielectric constants from perturbation theory in r²SCAN, at Γ in one to three of its cells. A carrier that is trapped away from the defect gets a point charge of its own, even in a neutral cell. Where such a neutral has one pair and no spin, the defect's point charge is shifted by the dipole of the ions' moves. With a distant carrier the correction is rough, and can be off by more than the error stated below.", "known_error": "In our tests, mostly on vacancies, H and main-group guests in oxides and nitrides, a site's thermodynamic level in HSE06 moved by 0.05 eV in VASP at the same structures (root mean square), by 0.2 in a cell four times as large, and by 0.2 with 60% more starts, which moved a mean of six sites by 0.1. Most hardly moved, and a few by 1 eV or more. Those starts moved HSE06's vertical levels by 0.4 eV, and formation energies in both HSE06 and r²SCAN by 0.2, apart from two sites in Si₃N₄. Where we compared them, HSE06's gaps of such cells lay from about 1.5 eV under measured ones (SiO₂ and AlN) to about 1 over (Nb₂O₅), so whether a level near an edge is in a real film's gap isn't settled.", "check_against_measurements": "In HSE06, eleven vertical levels in amorphous oxides were 0.9 eV from measured absorption, photoemission and detrapping energies (root mean square), which misses our bar of 0.6, though an absorption also has the attraction that these leave out. The error in a change was 1.2 eV, against 2.1 for predicting none. HSE06's thermodynamic levels in two silicate glasses failed against redox potentials in melts: under 80% of pairs were in order, and changes were worse than predicting none. A melt compensates each charge and these cells don't, and the errors follow the defect's charge, by about 1 eV for each unit.", "definitions": "A level is the Fermi level at which two relaxed charges are equal in energy, whatever barrier lies between them. A vertical level keeps the atoms of its first charge, and has no attraction between electron and hole. Each method's edges are its own highest filled and lowest empty levels of the same cell with nothing added. They can be tail states, and they and the film's own traps can lie on the miscoordinated atoms that a fast quench leaves. U is the level at which a charge gains an electron less that at which it loses one. It is given only at sites where every carrier is on or beside the defect, and the spin on the Pt changes in both steps with no bond between anions made or broken, so its mean needn't be the difference of the mean levels. A carrier counts as spread if under about half of it lies in a sphere of 15 atoms' volume. So small a cell can't hold a shallow, hydrogen-like state. A state with no unpaired electron is spin-restricted. Each method has its own state of each charge, which is the lowest that it found before any correction, except that one with a spread carrier has to be 0.7 eV lower to count, and one with a carrier trapped elsewhere 0.5 eV. Charges that weren't tried can be lower, as the film itself can trap further carriers. A bond is any contact within 0.45 Å of the covalent radii's sum that no third atom bridges at over 80°. But two cations, or two anions, that have two N or O neighbours in common count as bonded only if they share a filled orbital near the gap. Formation energies have the Fermi level at the method's own valence edge, and exchange atoms with fcc Pt. They leave out what the glass itself gained, where undoing the defect shows a gain. If the Pt held all the change, its formal valence would be the charge. An atom's spin or share is that in its Voronoi cell. Where a state lists contacts between the film's cations, two that have an N or O neighbour in common appear only if they share a filled orbital near the gap. A real bond can be missing from that list.", "charges_tried": ["+4", "+3", "+2", "+1", "0", "−1"], "site": "1 of 6", "place_angstrom": [1.56, 3.24, 0.81], "the_host_cells_atoms_by_number_of_bonds_in_r2scan": {"O": {"2": 1, "3": 48, "4": 23}, "Zr": {"5": 1, "6": 12, "7": 23}}, "structure_before_relaxing_made_from_the_r2scan_host": {"lattice_angstrom": [[10.781, -0.243, 0.271], [-0.239, 11.402, 0.036], [0.272, 0.034, 10.858]], "positions_angstrom": {"O1": [11.08, 0.84, 10.55], "O2": [0.97, 1.37, 7.25], "O3": [10.12, 6.13, 8.56], "O4": [5.57, 4.63, 1.1], "O5": [1.54, 9.35, 1.35], "O6": [9.0, 8.12, 9.72], "O7": [5.75, 11.24, 7.45], "O8": [2.54, 5.81, 5.42], "O9": [9.94, 6.13, 0.72], "O10": [10.01, 3.56, 1.99], "O11": [0.52, 10.02, 9.43], "O12": [8.1, 4.27, 5.64], "O13": [11.04, 8.69, 3.85], "O14": [5.45, 4.95, 3.89], "O15": [10.36, 9.97, 7.36], "O16": [4.99, 7.62, 0.93], "O17": [-0.52, 7.84, 6.15], "O18": [5.62, 1.86, 1.36], "O19": [8.41, 4.07, 10.84], "O20": [6.07, 11.73, 3.92], "O21": [2.15, 5.17, 8.2], "O22": [10.06, 2.67, 4.63], "O23": [7.68, 6.67, 6.72], "O24": [0.89, 3.88, 10.21], "O25": [4.41, 1.62, 6.08], "O26": [2.54, 5.73, 0.32], "O27": [3.29, 10.88, 4.7], "O28": [9.12, -0.2, 4.6], "O29": [1.23, 0.35, 2.14], "O30": [2.76, -0.11, 10.47], "O31": [3.28, 3.02, 0.6], "O32": [5.83, 7.79, 3.59], "O33": [5.27, 1.02, 9.83], "O34": [-0.43, 5.56, 4.37], "O35": [0.93, 6.89, 2.11], "O36": [8.14, 5.87, 2.97], "O37": [4.39, 6.22, 8.71], "O38": [1.71, 8.08, 8.19], "O39": [9.53, 9.22, 1.45], "O40": [6.79, 6.54, 9.44], "O41": [3.18, 8.34, 5.77], "O42": [7.19, 1.91, 5.92], "O43": [7.02, 2.24, 8.62], "O44": [8.09, 4.61, 8.17], "O45": [1.83, 4.36, 2.76], "O46": [7.95, 9.43, 6.35], "O47": [5.34, 3.95, 9.29], "O48": [3.11, 2.7, 8.68], "O49": [8.62, 0.52, 7.54], "O50": [9.14, 12.41, 2.06], "O51": [3.34, 8.42, 10.37], "O52": [5.46, 3.86, 6.73], "O53": [7.6, 7.27, 0.99], "O54": [1.35, 13.51, 4.16], "O55": [4.26, 8.84, 8.1], "O56": [7.71, 1.47, 0.09], "O57": [8.6, 8.17, 4.15], "O58": [2.2, 3.26, 6.22], "O59": [4.01, -0.4, 2.04], "O60": [6.9, -1.09, 1.78], "O61": [2.76, 11.06, 7.49], "O62": [4.19, 2.66, 3.62], "O63": [8.66, 10.75, 9.94], "O64": [9.89, 2.33, 8.91], "O65": [3.8, 6.16, 2.57], "O66": [6.35, 9.64, 9.93], "O67": [5.17, 6.74, 6.21], "O68": [7.3, 2.79, 3.3], "O69": [0.91, -0.24, 4.74], "O70": [3.38, 8.62, 3.16], "O71": [10.54, 3.9, 6.92], "O72": [5.75, 9.67, 5.21], "Zr73": [6.19, 6.28, 2.16], "Zr74": [4.95, 2.17, 7.93], "Zr75": [7.76, 9.18, 0.33], "Zr76": [7.16, 0.15, 9.12], "Zr77": [3.02, 6.83, 7.28], "Zr78": [8.75, 6.02, 10.06], "Zr79": [9.77, 7.43, 2.54], "Zr80": [0.27, 10.77, 0.55], "Zr81": [10.62, 0.96, 3.77], "Zr82": [2.57, 9.82, 9.11], "Zr83": [2.13, -1.22, 3.24], "Zr84": [5.73, 3.05, 4.8], "Zr85": [5.13, 9.99, 3.16], "Zr86": [10.4, 0.12, 8.64], "Zr87": [6.22, 5.5, 7.68], "Zr88": [3.86, 4.08, 2.33], "Zr89": [1.07, 3.33, 8.03], "Zr90": [9.64, 2.4, 0.26], "Zr91": [5.27, 7.92, 9.79], "Zr92": [7.38, -0.11, 5.74], "Zr93": [3.96, 6.89, 4.46], "Zr94": [7.01, 7.96, 5.35], "Zr95": [8.51, 2.8, 7.26], "Zr96": [2.76, 7.63, 1.37], "Zr97": [10.51, 8.19, 8.39], "Zr98": [3.4, 4.5, 9.7], "Zr99": [1.14, 4.1, 4.72], "Zr100": [0.68, 5.1, 1.08], "Zr101": [4.07, 1.07, 11.47], "Zr102": [4.12, 10.05, 6.43], "Zr103": [8.82, 4.11, 3.72], "Zr104": [6.63, 3.13, 10.69], "Zr105": [2.4, 1.22, 5.74], "Zr106": [7.3, 1.0, 2.21], "Zr107": [9.49, 5.68, 6.56], "Zr108": [9.9, 9.42, 5.4], "Pt109": [1.56, 3.24, 0.81]}}, "gap_in_hse06_ev": 5.28, "gap_in_r2scan_ev": 4.11, "levels": [{"charges": "+4/+3", "above_valence_edge_in_hse06_ev": 1.45, "below_conduction_edge_in_hse06_ev": 3.83, "above_valence_edge_in_r2scan_ev": -0.13, "notes_on_hse06": ["Here a carrier lies mainly on the film's atoms beyond the defect's first neighbours at charge +4, in a trap that the film has anyway or that the defect made."]}, {"charges": "+3/+2", "above_valence_edge_in_hse06_ev": 1.01, "below_conduction_edge_in_hse06_ev": 4.27, "above_valence_edge_in_r2scan_ev": 0.38}, {"charges": "+2/+1", "above_valence_edge_in_hse06_ev": 2.99, "below_conduction_edge_in_hse06_ev": 2.29, "above_valence_edge_in_r2scan_ev": 2.14}, {"charges": "+1/0", "above_valence_edge_in_hse06_ev": 2.51, "below_conduction_edge_in_hse06_ev": 2.77, "above_valence_edge_in_r2scan_ev": 1.74}, {"charges": "0/−1", "above_valence_edge_in_hse06_ev": 4.23, "below_conduction_edge_in_hse06_ev": 1.05, "above_valence_edge_in_r2scan_ev": 3.4}, {"charges": "+4/+2", "above_valence_edge_in_hse06_ev": 1.23, "below_conduction_edge_in_hse06_ev": 4.05, "above_valence_edge_in_r2scan_ev": 0.13, "notes_on_hse06": ["Here a carrier lies mainly on the film's atoms beyond the defect's first neighbours at charge +4, in a trap that the film has anyway or that the defect made."]}, {"charges": "+2/0", "above_valence_edge_in_hse06_ev": 2.75, "below_conduction_edge_in_hse06_ev": 2.53, "above_valence_edge_in_r2scan_ev": 1.94}], "vertical_levels": [{"from_charge": "+3", "to_charge": "+4", "above_valence_edge_in_hse06_ev": -0.65, "below_conduction_edge_in_hse06_ev": 5.93, "notes_on_hse06": ["Here it lies within the valence band."]}, {"from_charge": "+3", "to_charge": "+2", "above_valence_edge_in_hse06_ev": 2.33, "below_conduction_edge_in_hse06_ev": 2.95}, {"from_charge": "+2", "to_charge": "+3", "above_valence_edge_in_hse06_ev": -0.26, "below_conduction_edge_in_hse06_ev": 5.54, "notes_on_hse06": ["Here it lies within the valence band."]}, {"from_charge": "+2", "to_charge": "+1", "above_valence_edge_in_hse06_ev": 4.48, "below_conduction_edge_in_hse06_ev": 0.8}, {"from_charge": "+1", "to_charge": "+2", "above_valence_edge_in_hse06_ev": 1.39, "below_conduction_edge_in_hse06_ev": 3.89}, {"from_charge": "+1", "to_charge": "0", "above_valence_edge_in_hse06_ev": 4.17, "below_conduction_edge_in_hse06_ev": 1.11}, {"from_charge": "0", "to_charge": "+1", "above_valence_edge_in_hse06_ev": 1.31, "below_conduction_edge_in_hse06_ev": 3.97}, {"from_charge": "−1", "to_charge": "0", "above_valence_edge_in_hse06_ev": 2.49, "below_conduction_edge_in_hse06_ev": 2.79}], "u_by_charge_in_hse06_ev": {"+2": 1.99, "+1": -0.49, "0": 1.73}, "states_in_hse06": [{"charge": "+4", "unpaired_electrons": 0, "carriers": "some trapped elsewhere in the film", "lowest_of_the_charges_tried_at_fermi_levels": "below 1.23 eV", "formation_energy_in_r2scan_ev": -1.25, "correction_included_in_hse06_ev": 2.34, "bonds_of_the_added_Pt": "O at 1.93, O at 1.97, O at 2.05, O at 2.09 Å", "new_bonds_between_anions": ["O14–O36 at 1.46 Å"], "trapped_pairs": [{"what": "two holes, in a new bond", "mainly_on": [{"atom": "O14", "from_the_added_atom_angstrom": 5.4, "bonds": "O at 1.46, Zr at 2.23, Zr at 2.39 Å"}, {"atom": "O36", "from_the_added_atom_angstrom": 6.5, "bonds": "O at 1.46, Zr at 2.21, Zr at 2.28, Zr at 2.48 Å"}]}], "other_minima": [{"uncorrected_energy_over_this_in_hse06_ev": 0.72, "unpaired_electrons": 0, "carriers": "on or beside the defect"}, {"uncorrected_energy_over_this_in_hse06_ev": 0.79, "unpaired_electrons": 2}], "unpaired_electrons_tried_in_either_method": [0, 2, 4], "starts": {"HSE06": 3, "r²SCAN": 27}, "largest_force_ev_per_angstrom": 0.013, "relaxed_positions_of_atoms_that_moved_over_0.15_angstrom": {"O5": [1.31, 9.19, 1.43], "O7": [5.83, 11.03, 7.38], "O9": [10.07, 6.35, 0.83], "O10": [10.02, 3.71, 2.0], "O12": [8.07, 4.09, 5.66], "O13": [11.34, 8.65, 4.07], "O14": [6.16, 5.21, 3.91], "O18": [5.53, 2.05, 1.29], "O19": [8.52, 4.18, 10.83], "O23": [7.59, 6.58, 6.53], "O31": [3.06, 2.88, 0.55], "O32": [5.79, 7.89, 3.48], "O33": [5.23, 0.85, 9.7], "O35": [1.18, 6.76, 2.25], "O36": [7.47, 5.8, 3.67], "O39": [9.55, 9.44, 1.43], "O45": [1.96, 4.24, 2.67], "O46": [8.02, 9.27, 6.17], "O56": [7.74, 1.62, 0.18], "O57": [8.87, 8.09, 3.94], "O62": [4.41, 3.23, 3.8], "O65": [3.98, 6.05, 2.63], "O67": [5.01, 6.67, 6.17], "Zr73": [6.11, 6.43, 2.04], "Zr78": [8.74, 6.15, 10.15], "Zr79": [10.36, 7.82, 2.46], "Zr84": [6.01, 3.07, 4.95], "Zr88": [4.05, 4.04, 2.13], "Zr94": [7.2, 7.84, 5.04], "Zr99": [1.2, 4.23, 4.82], "Zr101": [4.16, 0.97, 11.37], "Zr104": [6.76, 3.24, 10.62], "Pt109": [1.93, 2.32, 2.22]}}, {"charge": "+3", "unpaired_electrons": 1, "carriers": "on or beside the defect", "formation_energy_in_r2scan_ev": -1.37, "correction_included_in_hse06_ev": 1.68, "bonds_of_the_added_Pt": "O at 1.94, O at 2.01, O at 2.02, O at 2.07, O at 2.21 Å", "atoms_with_most_spin": [{"atom": "Pt109", "spin": 0.58}, {"atom": "O48", "spin": 0.26, "from_the_added_atom_angstrom": 2.2, "bonds": "Zr at 2.17, Zr at 2.20, Pt at 2.21, Zr at 2.29 Å"}], "other_minima": [{"uncorrected_energy_over_this_in_hse06_ev": 1.42, "unpaired_electrons": 1, "carriers": "some trapped elsewhere in the film"}], "unpaired_electrons_tried_in_either_method": [1, 3], "starts": {"HSE06": 2, "r²SCAN": 27}, "largest_force_ev_per_angstrom": 0.038, "relaxed_positions_of_atoms_that_moved_over_0.15_angstrom": {"O24": [1.09, 3.74, 10.26], "O29": [1.11, 0.24, 2.16], "O30": [2.73, 0.07, 10.53], "O31": [3.34, 2.92, 0.49], "O51": [3.42, 8.56, 10.41], "Zr80": [0.19, 10.57, 0.63], "Zr90": [9.49, 2.45, 0.27], "Zr98": [3.44, 4.63, 9.63], "Zr101": [4.33, 0.97, 11.59], "Pt109": [1.73, 1.93, -0.36]}}, {"charge": "+2", "unpaired_electrons": 0, "carriers": "on or beside the defect", "lowest_of_the_charges_tried_at_fermi_levels": "above 1.23 eV and below 2.75 eV", "formation_energy_in_r2scan_ev": -0.99, "correction_included_in_hse06_ev": 0.92, "bonds_of_the_added_Pt": "O at 1.94, O at 1.97, O at 2.06, O at 2.09 Å", "unpaired_electrons_tried_in_either_method": [0, 2], "starts": {"HSE06": 1, "r²SCAN": 20}, "largest_force_ev_per_angstrom": 0.033, "relaxed_positions_of_atoms_that_moved_over_0.15_angstrom": {"O14": [5.58, 5.0, 3.82], "O18": [5.57, 2.04, 1.31], "O31": [3.13, 2.96, 0.62], "O45": [2.02, 4.25, 2.72], "O62": [4.34, 2.75, 3.76], "Zr81": [10.47, 0.93, 3.85], "Zr84": [5.87, 3.15, 4.89], "Zr88": [4.16, 4.08, 2.36], "Pt109": [1.94, 2.34, 2.22]}}, {"charge": "+1", "unpaired_electrons": 1, "carriers": "on or beside the defect", "formation_energy_in_r2scan_ev": 1.15, "correction_included_in_hse06_ev": 0.39, "bonds_of_the_added_Pt": "O at 2.08, O at 2.09, O at 2.16, O at 2.35, Zr at 2.81 Å", "atoms_with_most_spin": [{"atom": "Pt109", "spin": 0.65}, {"atom": "O54", "spin": 0.15, "from_the_added_atom_angstrom": 2.2, "bonds": "Zr at 2.06, Zr at 2.14, Pt at 2.16, Zr at 2.20 Å"}], "other_minima": [{"uncorrected_energy_over_this_in_hse06_ev": 0.1, "unpaired_electrons": 1}], "unpaired_electrons_tried_in_either_method": [1, 3], "starts": {"HSE06": 2, "r²SCAN": 15}, "largest_force_ev_per_angstrom": 0.019, "relaxed_positions_of_atoms_that_moved_over_0.15_angstrom": {"O31": [3.39, 3.1, 0.52], "O45": [1.88, 4.26, 2.66], "O50": [9.08, 12.5, 2.17], "O62": [4.26, 2.76, 3.72], "Zr88": [4.04, 4.09, 2.33], "Pt109": [1.77, 2.28, 2.02]}}, {"charge": "0", "unpaired_electrons": 0, "carriers": "on or beside the defect", "lowest_of_the_charges_tried_at_fermi_levels": "above 2.75 eV and below 4.23 eV", "formation_energy_in_r2scan_ev": 2.89, "bonds_of_the_added_Pt": "O at 2.02, O at 2.07, O at 2.44, Zr at 2.65 Å", "unpaired_electrons_tried_in_either_method": [0, 2], "starts": {"HSE06": 1, "r²SCAN": 19}, "largest_force_ev_per_angstrom": 0.037, "relaxed_positions_of_atoms_that_moved_over_0.15_angstrom": {"O24": [0.46, 4.12, 10.08], "O29": [1.09, 0.16, 2.23], "O30": [2.87, -0.34, 10.48], "O31": [3.44, 3.09, 0.51], "O48": [3.21, 2.81, 8.55], "O50": [9.05, 12.54, 2.15], "Zr80": [0.39, 10.65, 0.55], "Zr90": [9.52, 2.47, 0.28], "Pt109": [1.62, 2.31, 0.09]}}, {"charge": "−1", "unpaired_electrons": 1, "carriers": "on or beside the defect", "lowest_of_the_charges_tried_at_fermi_levels": "above 4.23 eV", "formation_energy_in_r2scan_ev": 6.29, "correction_included_in_hse06_ev": -0.24, "bonds_of_the_added_Pt": "O at 2.36, Zr at 2.62, Zr at 2.71 Å", "atoms_with_most_spin": [{"atom": "Pt109", "spin": 0.44}], "other_minima": [{"uncorrected_energy_over_this_in_hse06_ev": 0.33, "unpaired_electrons": 1}], "unpaired_electrons_tried_in_either_method": [1], "starts": {"HSE06": 2, "r²SCAN": 19}, "largest_force_ev_per_angstrom": 0.027, "relaxed_positions_of_atoms_that_moved_over_0.15_angstrom": {"O4": [5.72, 4.62, 1.29], "O14": [5.97, 5.44, 4.13], "O24": [0.77, 3.91, 10.11], "O25": [4.25, 1.23, 6.34], "O26": [2.65, 5.54, 0.4], "O29": [1.1, 0.15, 2.24], "O30": [2.81, -0.25, 10.42], "O31": [3.94, 3.13, 0.24], "O32": [5.83, 7.95, 3.51], "O36": [8.38, 5.9, 2.88], "O47": [5.49, 4.08, 9.18], "O51": [3.3, 8.27, 10.36], "O61": [2.48, 10.78, 7.39], "O62": [4.38, 3.2, 3.74], "O65": [3.89, 6.06, 2.65], "Zr84": [6.04, 3.49, 4.74], "Zr88": [3.74, 4.06, 2.11], "Zr98": [3.53, 4.54, 9.59], "Zr103": [8.98, 4.15, 3.66], "Zr104": [6.49, 3.11, 10.75], "Zr105": [2.31, 1.11, 5.82], "Pt109": [1.77, 2.29, 1.5]}}]}